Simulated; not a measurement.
{"formula": "In3NpF7", "space_group": "Cm", "property": "Bader charges", "method": {"name": "r²SCAN+U (U = 1 eV on Np), with Bader's analysis of the density", "program": "our DFT code", "known_error": "In our tests on over 100 crystals, our DFT code's and VASP's mean charges of an element differed by 0.01 e in the median, and by about 0.3 e at most, in perchlorates, where our DFT code's match a calculation with all the electrons."}, "notes": ["Sites are numbered by element in the order of the structure's list, and are given only where an element's atoms differ by 0.05 e or more.", "A Bader charge is not an oxidation state: in a salt it's usually smaller, and in an alloy it also counts how the atoms share the space.", "Our own script averages the atoms' charges, and gives any maximum of the density on a bond between two like atoms of a non-metal or metalloid to those atoms.", "The values leave out spin–orbit coupling.", "The remaining notes are on the crystal's structure and ground state.", "The ground state's moments on neptunium are the spins alone, without the orbital moments that spin–orbit coupling brings. The real moments on neptunium, and their order, may be quite different, or they may vanish.", "r²SCAN+U can choose the wrong magnetic order, or give one to a crystal that really has none."], "caution": "The crystal's structure or ground state is in some doubt; see the notes after the results.", "structure": {"cell": {"a": 8.746, "b": 8.039, "c": 7.55, "beta": 118.21}, "sites": [["In", "2a", 0, 0, 0], ["In", "4b", 0.0859, 0.2469, 0.6194], ["Np", "2a", 0.564, 0, 0.1727], ["F", "2a", -0.2133, 0, 0.1176], ["F", "2a", 0.4243, 0, 0.3447], ["F", "2a", 0.7266, 0, 0.7185], ["F", "4b", 0.1856, 0.2901, 0.3762], ["F", "4b", 0.4073, 0.1833, 0.9448]], "relaxed_in": "r²SCAN+U (U = 1 eV on Np)", "starting_structure": "a calculated one from the Alexandria database"}, "values": {"mean_charges_e": {"In": 0.9, "Np": 2.78, "F": -0.78}, "charges_of_unlike_sites_e": {"F1": -0.77, "F2": -0.76, "F3": -0.82, "F4": -0.78, "F5": -0.79}, "mean_basin_volumes_Å3": {"In": 31.4, "Np": 17.4, "F": 17.0}}, "ground_state": {"method": "r²SCAN+U", "program": "our DFT code", "energy_above_hull_meV_per_atom": 160, "magnetic_order": "ferromagnetic", "kind_of_order_is_decided_in_this_method": false}, "notes_on_the_results": {"notes": ["The remaining notes are on the crystal's structure and ground state.", "The crystal's relaxation moved far from the starting structure.", "The magnetic order is undecided, since the lowest states are too close to rank with confidence.", "The gap depends on the order: in r²SCAN+U and on the same k-points, another state, with opposed spins and no net moment, has a gap that is 0.07 eV wider."]}, "run_times": {"this_property": ["Our DFT code, r²SCAN+U single point with Bader charges (11 atoms, 252 k-points, spin-polarised): 79 s on 16 vCPUs (AMD EPYC)."]}}